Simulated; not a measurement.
{"formula": "LiY2Os", "space_group": "Fm-3m", "property": "orbital make-up of the electronic states", "method": {"name": "r²SCAN, with Löwdin's projections of the states", "program": "our DFT code", "known_error": "In our tests on 61 crystals, our DFT code and VASP agreed within 0.05 eV on a centre and 1 point on a share nine times in ten, but another choice of orbitals often changes a share by 10 to 60% of itself, and typically moves a centre by 0.1 eV, or by 0.3 for an early metal's d and 0.7 for a metal's p."}, "notes": ["Our DFT code projects the states on free atoms' orbitals, made orthogonal by Löwdin's method, and our own script averages over energy, so counts and shares are approximate.", "A shell's centre is the mean energy of the middle 80% of its filled states, over all its element's atoms, and its marks are the means around their 10% and 90% points. Its count includes its share of the bonds, so a formally empty shell has one too.", "Energies are from the Fermi level, and states are counted down to −12 eV, or −17 for Y 4d. A shell may have gaps between its marks, so its centre is a mean and needn't be a level. Weight in a distant band can pull a mark far out, and the centre too.", "Densities of states are of both spins, and are converged to about 5%, except beside narrow peaks and in dips. Those at the Fermi level are averaged over about 0.1 eV, so beside a steep edge they take in its tail.", "The rest of the states lies in shells that aren't named, such as most elements' outer s, or in no orbital, as between the atoms. Most metals' empty p shells aren't projected on, so their neighbours' counts and shares take in part of that weight.", "The d shell of Y is wide enough to take in part of the neighbours' states, so its weight in the filled states and at the Fermi level can be too high.", "These states are calculated without spin–orbit coupling, which would split Os 5d."], "structure": {"cell": {"a": 6.933}, "sites": [["Li", "4a", 0, 0, 0], ["Y", "8c", 0.25, 0.25, 0.25], ["Os", "4b", 0.5, 0.5, 0.5]], "relaxed_in": "r²SCAN", "starting_structure": "a calculated one from the Open Quantum Materials Database"}, "values": {"filled_shells": {"Y 4d": {"electrons_per_atom": 2.2, "centre_eV": -1.73, "lower_mark_eV": -3.0, "upper_mark_eV": -0.4}, "Os 5d": {"electrons_per_atom": 7.3, "centre_eV": -1.71, "lower_mark_eV": -2.4, "upper_mark_eV": -1.0}}, "states_at_the_fermi_level_per_eV_per_atom": 0.65, "mean_states_per_eV_per_atom_in_ranges_from_the_fermi_level": {"−1.5 to 0 eV": 0.85, "−0.3 to 0 eV": 0.54, "0 to 0.3 eV": 0.74, "0 to 1.5 eV": 0.53}, "shares_at_the_fermi_level_percent": {"Y 4d": 58, "Os 5d": 15, "the rest": 27}, "states_at_the_fermi_level_per_eV_per_atom_of_its_element": {"Y 4d": 0.75, "Os 5d": 0.39}}, "ground_state": {"method": "r²SCAN", "program": "our DFT code", "energy_above_hull_meV_per_atom": 0, "magnetic_order": "none"}, "notes_on_the_results": {"notes": ["Within 1.5 eV of the Fermi level the density of states, per eV and atom and averaged over about 0.1 eV, is highest (3.28) at the lower end of that range. Within 1.5 eV of the Fermi level it is lowest (0.28) at −0.40 eV."]}, "run_times": {"this_property": ["Our DFT code, r²SCAN single point with density of states (4 atoms, 9×9×9 k-mesh, 16×16×16 k-mesh for the density of states): 14 s on 4 vCPUs (Intel Xeon)."]}}